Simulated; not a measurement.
{"formula": "Pb2Cu(BO3)2", "space_group": "P2_1/c", "property": "magnetic ordering temperature, exchange couplings and magnons", "method": {"name": "r²SCAN+U (U = 3 eV on Cu) fit to collinear orders' energies, with a classical Monte Carlo", "program": "The DFT code and UppASD 6.0.2", "known_error": "Our tests had too few crystals with such spins to give its error."}, "notes": ["These values belong to the calculated collinear order, which may well not be the real one, and another order would have others.", "The couplings are from the energies of collinear orders, with the relaxed crystal held. 17 runs were made, in cells of up to 44 atoms. The k-meshes have 16 to 40 points.", "Without a U, this fit gave KCuF₃ five times its measured temperature, so with spins on Cu its temperatures may be far too high.", "The model leaves out anisotropy, which can hold a collinear order against a small gain.", "The Curie–Weiss temperature is much rougher than an ordering temperature, and can have the wrong sign where couplings compete.", "A coupling's neighbours are the number of such pairs that an atom of its first site has, on average.", "With the same couplings, quantum spins S would have mean-field and Curie–Weiss temperatures (S + 1)/S times as large as these classical ones.", "With a U the couplings and magnons may still be too strong. Classical spins order too low, which can hide that in the temperature.", "The values leave out spin–orbit coupling.", "The remaining notes are on the crystal's structure and ground state.", "In our tests on ten oxides and oxychlorides of divalent Cu, the gap in r²SCAN with a U missed measured ones by 0.4 eV on average, and was from 1.0 too narrow to 0.4 too wide.", "r²SCAN+U can choose the wrong magnetic order, or give one to a crystal that really has none.", "Where Cu is beyond divalent, the gap and the moments can be false: r²SCAN with a U gave both to LaCuO₃, whose films are paramagnetic metals (Wang et al., arXiv:2504.07369, 2025)."], "caution": "The crystal's structure or ground state is in some doubt; see the notes after the results.", "structure": {"cell": {"a": 5.656, "b": 8.805, "c": 6.204, "beta": 115.32}, "sites": [["Pb", "4e", 0.3065, 0.1086, 0.6609], ["Cu", "2a", 0, 0, 0], ["B", "4e", 0.2354, 0.7487, 0.8433], ["O", "4e", 0.0095, 0.6812, 0.3206], ["O", "4e", 0.2366, 0.5948, 0.7931], ["O", "4e", 0.4721, 0.6776, 0.4151]], "relaxed_in": "r²SCAN+U (U = 3 eV on Cu)", "starting_structure": "a calculated one from the Materials Project"}, "values": {"curie_temperature_K": null, "mean_field_temperature_K": null, "curie_weiss_temperature_K": 0.81, "model_keeps_the_order": false, "magnon_bandwidth_meV": null, "mean_spins_with_what_they_induce_μB": {"Cu": 1.0}, "chief_couplings": [{"pair": "Cu–Cu", "distance_Å": 5.39, "neighbours": 4, "J_meV": 0.04}, {"pair": "Cu–Cu", "distance_Å": 5.66, "neighbours": 2, "J_meV": -0.04}, {"pair": "Cu–Cu", "distance_Å": 6.2, "neighbours": 2, "J_meV": -0.01}, {"pair": "Cu–Cu", "distance_Å": 6.36, "neighbours": 2, "J_meV": -0.04}, {"pair": "Cu–Cu", "distance_Å": 6.78, "neighbours": 4, "J_meV": 0.05}, {"pair": "Cu–Cu", "distance_Å": 8.81, "neighbours": 2, "J_meV": 0.01}]}, "ground_state": {"method": "r²SCAN+U", "program": "dft", "energy_above_hull_meV_per_atom": 0, "magnetic_order": "ferromagnetic", "kind_of_order_is_decided_in_this_method": false}, "notes_on_the_results": {"notes": ["They are fitted to E = −Σ J e·e over pairs of unit vectors, so a positive J favours parallel spins. There are 6 couplings, out to 8.8 Å, which take in those of longer bonds. The fit has no separate term for one bond within that reach. The fit misses the energies by 0.00 meV per spin, where those energies span 0.37 meV per spin.", "All of one atom's couplings add up to: Cu +0.21 meV.", "Cooled in UppASD, the model ends in a spiral with a period of about 13 Å, 0.02 meV per spin below this order. That gain is 14.6% of the cooled state's energy. In that state the Cu–Cu pairs at 5.39 Å that are parallel in this order have a mean cosine of +0.09, and the Cu–Cu pairs at 6.36 Å that are parallel in this order have a mean cosine of +0.06.", "In a classical Monte Carlo (UppASD) the cooled state orders at 0.58 K, against 0.95 K in mean field. Since that state isn't the collinear order that was calculated, neither of its temperatures is given as a value.", "The remaining notes are on the crystal's structure and ground state.", "The magnetic order is undecided, since the lowest states are too close to rank with confidence.", "The gap depends on the order: in r²SCAN+U and on the same k-points, another state, with opposed spins and no net moment, has a gap that is 0.19 eV wider."]}, "run_times": {"this_property": ["r²SCAN+U single point, 16 runs (spin-polarised): from 12 s (22 atoms, 40 k-points) to 32 s (44 atoms, 20 k-points) on 16 vCPUs (AMD EPYC), summing to 5.5 min.", "r²SCAN+U single point (22 atoms, 40 k-points, spin-polarised): 28 s on 4 vCPUs (AMD EPYC).", "UppASD, classical Heisenberg Monte Carlo temperature scan with the model's ground state (2 spins and 16 couplings per cell, supercells of some thousands of spins): 69 s on 16 vCPUs (AMD EPYC).", "Together these used 1.8 vCPU-hours."]}}